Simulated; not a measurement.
{"formula": "Ca4MnFe3O10", "space_group": "P2_1/c", "property": "dielectric response", "method": {"name": "r²SCAN+U (U = 1.7 eV on Mn and 2.5 eV on Fe) finite displacements for the vibrations and the Born charges, by forces and Berry phases, and HSE06 perturbation theory for the electronic permittivity, at 0 K, in its magnetic order", "program": "dft", "known_error": "In our tests of this method on magnetic insulators in which HSE06 gave a value, most of them with a U, the electronic permittivity was typically 5% from the measured one (12 crystals, whose mean errors reached 10%), and the static one typically 7% (15, many measured at room temperature, whose mean errors reached 21%)."}, "notes": ["Perturbation theory here doesn't take r²SCAN with spin, so the electronic permittivity is HSE06's, on the same structure.", "The indices and the reflectance, at normal incidence, hold well below the gap and above the vibrations, and the polarisability is by Clausius and Mossotti's relation. A single permittivity is a mean over directions, and the single index and the reflectance follow from the mean electronic permittivity. The principal indices are listed lowest first, and the birefringence is their spread.", "Tensors have x along a and y in the plane of a and b, and a Born tensor is that of the atom at its site's listed position, with a row for each direction of the field. An element's sites are numbered in the structure's order.", "The listed frequencies are harmonic, at Γ and transverse, with each degenerate set given once. Stability away from Γ wasn't calculated.", "The remaining notes are on the crystal's structure and ground state.", "In our tests on oxides, the gap in r²SCAN with a U missed measured ones by 0.5 eV on average, and was about as often too wide as too narrow.", "r²SCAN+U can choose the wrong magnetic order, or give one to a crystal that really has none."], "caution": "Some of these results are doubtful; see the notes after them.", "values": {"static_permittivity": 15.6, "electronic_permittivity": 4.34, "ionic_permittivity": 11.3, "refractive_index": 2.08, "principal_refractive_indices": [2.058, 2.068, 2.121], "birefringence": 0.063, "reflectance_below_the_gap": 0.123, "electronic_polarisability_Å3_per_formula_unit": 28.0, "static_permittivity_tensor": [[14.5, 0, -0.2], [0, 17.7, 0], [-0.2, 0, 14.6]], "electronic_permittivity_tensor": [[4.26, 0, 0.07], [0, 4.28, 0], [0.07, 0, 4.48]], "born_charges_e": [{"site": "Ca1", "mean": 2.45, "tensor": [[2.46, -0.02, 0.1], [-0.17, 2.46, -0.15], [-0.13, 0.05, 2.43]]}, {"site": "Ca2", "mean": 2.47, "tensor": [[2.61, -0.02, -0.04], [-0.15, 2.35, 0.17], [0.21, 0.06, 2.44]]}, {"site": "Mn", "mean": 3.56, "tensor": [[4.1, -0.19, 0.59], [0.09, 3.82, 0.05], [-0.07, 0.09, 2.78]]}, {"site": "Fe1", "mean": 4.49, "tensor": [[4.87, -0.2, -0.66], [0.24, 4.58, -0.09], [0.38, -0.15, 4.01]]}, {"site": "Fe2", "mean": 2.7, "tensor": [[2.31, 0.16, 0.07], [-0.24, 2.6, 0.05], [0.05, 0.03, 3.2]]}, {"site": "O1", "mean": -2.19, "tensor": [[-2.01, 0.14, -0.6], [0.03, -1.66, 0.18], [-0.62, 0.36, -2.89]]}, {"site": "O2", "mean": -2.55, "tensor": [[-2.97, 1.0, -0.03], [1.09, -2.87, -0.01], [-0.06, 0.06, -1.82]]}, {"site": "O3", "mean": -2.55, "tensor": [[-3.03, -1.0, 0.03], [-1.03, -2.8, -0.01], [0.02, -0.01, -1.82]]}, {"site": "O4", "mean": -2.34, "tensor": [[-1.93, 0.07, 0.46], [-0.03, -1.69, -0.13], [0.38, -0.26, -3.39]]}, {"site": "O5", "mean": -2.02, "tensor": [[-1.94, 0.52, 0.04], [0.57, -2.57, -0.03], [0.01, 0.07, -1.55]]}], "infrared_active_frequencies_cm-1": [74, 78, 128, 129, 130, 139, 149, 161, 170, 177, 183, 189, 194, 195, 197, 202, 217, 230, 233, 236, 241, 250, 254, 257, 260, 270, 283, 299, 302, 312, 315, 323, 326, 330, 341, 342, 360, 360, 383, 395, 400, 403, 404, 412, 433, 440, 473, 561, 565, 569, 573, 591, 594, 625, 651, 683, 691], "permittivity_that_each_adds": [0.08, 0.0, 0.22, 0.69, 0.36, 0.06, 0.11, 0.09, 0.0, 0.31, 0.11, 0.18, 0.02, 0.58, 0.03, 0.01, 0.09, 0.28, 0.07, 0.11, 0.63, 0.16, 0.5, 0.2, 0.6, 0.04, 0.17, 0.05, 0.1, 0.69, 0.13, 0.49, 0.27, 1.05, 0.25, 0.51, 0.36, 0.0, 0.03, 0.12, 0.01, 0.04, 0.01, 0.05, 0.06, 0.06, 0.0, 0.03, 0.15, 0.46, 0.19, 0.01, 0.16, 0.0, 0.24, 0.03, 0.01], "other_optical_frequencies_cm-1": [97, 97, 111, 113, 148, 160, 170, 181, 182, 192, 200, 200, 209, 211, 215, 218, 236, 241, 250, 251, 269, 270, 284, 290, 302, 303, 321, 335, 351, 358, 374, 374, 390, 400, 428, 433, 463, 464, 486, 489, 562, 567, 604, 671, 687, 724, 732, 734], "highest_polar_longitudinal_frequency_cm-1": 750}, "structure": {"cell": {"a": 5.524, "b": 5.382, "c": 15.967, "beta": 110.1}, "sites": [["Ca", "4e", 0.0879, 0.0291, 0.6098], ["Ca", "4e", 0.3716, 0.0255, 0.8905], ["Mn", "2a", 0, 0, 0], ["Fe", "2d", 0.5, 0, 0.5], ["Fe", "4e", 0.3134, 0.553, 0.7523], ["O", "4e", 0.0636, 0.0371, 0.1473], ["O", "4e", 0.2371, 0.7312, 0.0171], ["O", "4e", 0.2843, 0.2221, 0.0167], ["O", "4e", 0.297, 0.0251, 0.3639], ["O", "4e", 0.3734, 0.5966, 0.2496]], "relaxed_in": "r²SCAN+U (U = 1.7 eV on Mn and 2.5 eV on Fe)", "starting_structure": "a calculated one from the Materials Project"}, "ground_state": {"method": "r²SCAN+U", "program": "dft", "energy_above_hull_meV_per_atom": 3, "magnetic_order": "antiferromagnetic"}, "notes_on_the_results": {"notes": ["Of the 11.3 that the ions add to the mean permittivity, 1.05 comes from the vibration at 330 cm⁻¹ (kinetic energy 71% O and 19% Fe). The lowest vibration that adds 0.1 or more is at 128 cm⁻¹ (60% Ca, 17% Fe and 17% O), and adds 0.22. The polar vibrations' mean frequency, weighted by what each adds and taken over inverse squares, is 230 cm⁻¹. That leaves out those under 128 cm⁻¹, which together add only 0.08.", "The lowest optical vibration's kinetic energy is 43% Ca, 24% O, 17% Fe and 16% Mn, and the highest one's 86% O and 13% Fe.", "Where the gap without exact exchange is narrow or closed, as it is here, HSE06's electronic permittivity can be far off.", "The structure's symmetry forbids piezoelectricity.", "For comparison, the crystal was relaxed again and calculated wholly in PBEsol, with a U of 3.5 eV on Fe and 3.9 eV on Mn. Its volume there is 1.1% smaller. Its gap on the k-mesh is then 1.05 eV. That gives a mean electronic permittivity of 5.52 and a static one of 17.4, with the lowest vibration at 72 cm⁻¹. That relaxation, and any run in PBEsol with phonons or Berry phases, count in this record's times, but not in its values."]}, "run_times": {"this_property": ["r²SCAN+U finite-difference Γ-point phonons with their ground state (36 atoms, 32 k-points, spin-polarised): 55 min on 16 vCPUs (Intel Xeon).", "r²SCAN+U single point with Berry-phase polarisation, 55 runs (36 atoms, 72 k-points, spin-polarised): 60 s to 4.4 min each on 16 vCPUs (Intel Xeon), summing to 94 min.", "HSE06 single point (36 atoms, 12 k-points, spin-polarised): 8.0 min on 16 vCPUs (Intel Xeon).", "HSE06 DFPT permittivity and Born charges with their ground state (36 atoms, 12 k-points, further k-points of its own for the field's response, spin-polarised): 56 min on 32 vCPUs (Intel Xeon).", "PBEsol+U single point, 2 runs (36 atoms, spin-polarised): 46 s (18 k-points) and 2.8 min (100 k-points) on 4 vCPUs (Intel Xeon).", "PBEsol+U single point (36 atoms, 18 k-points, spin-polarised): 8 s on 16 vCPUs (AMD EPYC).", "PBEsol+U search for the lowest filling of the orbitals (36 atoms, 9 k-points, spin-polarised, light settings): 34 s on 4 vCPUs (Intel Xeon 6975P-C).", "PBEsol+U relaxation (36 atoms, 18 k-points, spin-polarised, 5 steps): 2.1 min on 4 vCPUs (Intel Xeon Platinum 8124M).", "PBEsol+U single point with band energies (36 atoms, 100 k-points, bands at 82 k-points, spin-polarised): 1.9 min on 16 vCPUs (Intel Xeon Platinum 8375C).", "PBEsol+U single point with band energies, 2 runs (36 atoms, 100 k-points, spin-polarised): 4.3 min (bands at 15 k-points) and 6.3 min (bands at 31 k-points) on 4 vCPUs (Intel Xeon).", "PBEsol+U DFPT Γ-point phonons, permittivity and Born charges with their ground state (36 atoms, 60 k-points, further k-points of its own for the field's response, spin-polarised): 34 min on 16 vCPUs (Intel Xeon).", "Together these used 83 vCPU-hours."]}}